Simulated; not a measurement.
{"material": "amorphous SiO₂/largely crystalline HfO₂ with an oxide layer of 50% Lu and 50% Pa", "family": "dipole layers between amorphous silica and largely crystalline hafnia", "design": {"dopant": "Lu", "codopant": "Pa", "share": 50}, "added_cations_1e14_per_cm2": {"Lu": 3.63, "Pa": 3.63}, "method": "Learned potentials made this structure. NEP89 quenched the two films, and PET-MAD relaxed them, and then, with every mass set to 25 u, melted the middle of the stack at 5000 K, held it at 3200 K for 4.5 ps, cooled it to 1400 K in 9 ps and then to 100 K, and relaxed it. r²SCAN at 500 eV (PAW, Γ point, dipole correction) then relaxed it for up to 12 steps, towards 0.12 eV/Å. Atoms tagged 0 stayed where the potentials put them, and those tagged 2 moved as one body. The undoped stacks' and crystalline oxides' values were calculated beforehand in the DFT code, with the same PAW files. A threshold shift is the vacuum step of a blank, which is the same stack with a layer of HfO₂, less this stack's.", "check_against_measurements": "This method missed its check: for six elements, differences between mean shifts were 0.32 V off, where 0.25 was allowed and predicting no change gives 0.44. That supports a large change's direction, and not its size. The other quantities are unchecked. No measured shift was compared for Lu. No measured shift was compared for Pa.", "limits": "There is no silicon channel, gate metal or fixed charge, and the layer was put at the interface by hand. The potentials have no explicit long-range electrostatics. PET-MAD's energies favour large dipoles more than r²SCAN's do, so it probably exaggerates differences between layers. The slab's free faces can set its gap. The melt's height is fixed by an assumed volume for each oxide, which the added thickness mostly repeats.", "note": "This is one small glass. Its step scatters from glass to glass by 0.6 to 1.2 V, depending on the layer, so only the mean of many is a prediction. A state's shares are as the DFT code divides it among the atoms, and another division would give other shares.", "zero_of_the_shifts": "The blank only adds HfO₂ to HfO₂, which should shift nothing, yet its vacuum step lies 0.26 ± 0.05 V from that of the stack with no layer, for an unknown cause. So the zero of these shifts is unsure by about that much, and those from the blank were mostly more negative than the measured ones.", "threshold_shift_of_all_cells_V": {"mean": 0.011, "standard_error": 0.061, "cells": 128, "mean_from_the_stack_with_no_layer": 0.276}, "r2SCAN": {"vacuum_step_hafnia_less_silica_eV": -0.99, "slab_gap_eV": 2.612, "highest_filled_state_shares": {"O": 0.95, "Si": 0.0, "Hf": 0.04, "Pa": 0.0, "Lu": 0.0}, "lowest_empty_state_shares": {"O": 0.09, "Si": 0.0, "Hf": 0.0, "Pa": 0.91, "Lu": 0.0}, "threshold_shift_V": -0.009, "largest_force_left_eV_per_angstrom": 0.517, "dopants": {"Lu": {"effective_coordination_number": 5.33, "oxygen_bond_angstrom": 2.236, "share_of_its_oxygens_on_Si": 0.42, "share_of_its_oxygens_on_Hf": 0.53}, "Pa": {"effective_coordination_number": 5.18, "oxygen_bond_angstrom": 2.162, "share_of_its_oxygens_on_Si": 0.29, "share_of_its_oxygens_on_Hf": 0.62}}, "Si_O_Si_bridges": 41, "oxygens_on_one_Si": 14, "O_O_bonds": 0}, "structure_from_the_learned_potentials": {"cell_angstrom": [10.5, 10.5, 30.0], "elements": "O O Si Si Si Si O Si O O O Si O O O O O O O O Si Si Si Si O O O O O O O Si O O O O O O Si O Si O O O Si Si Si Si O O Si Si Si O O O Si O O O O O O Si Si Si O O O O O O Hf O O O Hf O Hf O O Hf Hf O Hf O O O O Hf O Hf Hf O O O O O O O O O O O O O O O O Hf O O Hf Hf O Hf O O O O Hf Hf Hf O Hf Hf Hf Hf O O O O O O Hf O O O O Hf Hf O O Hf Pa O O O Lu O O Lu O Lu O Pa O O O Pa O O Lu Pa O O O O", "tags": "010000111110011101010010010000100010011011011011111011111011000100110000112111222221222122211122112221212111111212222112121212211211222112112121111111111111111111111111", "positions_angstrom": [[1.488, 1.186, 7.245], [3.502, 1.459, 10.043], [5.208, 3.607, 6.589], [2.001, 6.512, 8.81], [0.108, 1.765, 7.94], [2.524, 10.424, 7.019], [9.027, 1.934, 11.658], [8.442, 0.436, 11.949], [2.928, 3.52, 11.292], [3.689, 1.349, 12.709], [3.802, 4.508, 19.328], [10.142, 4.735, 8.24], [2.964, 9.984, 8.538], [8.966, 7.317, 10.149], [4.653, 9.759, 10.663], [6.578, 3.066, 14.558], [0.076, 7.246, 5.446], [4.797, 9.877, 17.517], [6.92, 10.474, 6.458], [6.818, 0.526, 11.786], [5.449, 0.636, 6.792], [6.545, 5.991, 6.731], [3.898, 4.757, 11.664], [3.738, 6.014, 6.454], [5.057, 3.62, 8.206], [6.598, 3.89, 10.309], [7.717, 6.801, 5.975], [5.443, 2.107, 6.112], [2.614, 6.814, 5.622], [1.752, 9.341, 6.088], [2.275, 7.264, 10.175], [5.653, 4.68, 9.269], [9.348, 0.839, 7.431], [1.266, 7.563, 7.814], [6.871, 8.553, 11.013], [9.539, 5.99, 7.419], [3.376, 6.123, 8.039], [2.214, 8.367, 12.509], [9.392, 5.923, 10.931], [9.103, 8.836, 6.561], [5.88, 9.638, 11.724], [0.117, 1.972, 9.555], [10.342, 3.314, 7.459], [8.784, 0.037, 13.454], [7.471, 6.425, 17.306], [9.23, 7.217, 6.375], [2.867, 1.93, 11.433], [9.854, 10.125, 14.588], [4.523, 5.349, 10.286], [9.364, 4.783, 9.712], [0.068, 2.326, 11.152], [4.172, 0.146, 9.417], [1.876, 7.03, 11.706], [8.473, 5.382, 12.139], [0.898, 7.55, 15.965], [0.333, 6.417, 11.738], [9.922, 7.967, 16.471], [7.96, 9.428, 8.655], [1.331, 1.411, 11.68], [9.101, 9.876, 10.924], [6.523, 4.466, 6.163], [3.907, 4.44, 6.026], [3.986, 0.092, 6.272], [8.221, 8.748, 10.12], [1.427, 7.761, 6.197], [8.323, 10.082, 7.229], [5.026, 4.237, 12.71], [5.297, 9.325, 13.181], [5.176, 6.732, 6.264], [1.083, 5.178, 8.85], [6.45, 5.825, 8.382], [5.37, 0.556, 8.411], [7.401, 1.382, 20.337], [2.295, 5.827, 20.985], [7.479, 4.277, 22.732], [6.071, 2.94, 20.468], [0.602, 2.308, 16.322], [5.774, 5.491, 20.923], [7.48, 8.058, 24.111], [0.484, 6.812, 22.529], [3.98, 4.283, 22.741], [5.73, 5.394, 23.015], [3.978, 8.061, 24.117], [8.803, 10.435, 20.94], [5.73, 0.15, 23.023], [0.48, 4.282, 22.741], [9.229, 1.512, 24.504], [0.524, 4.472, 19.211], [2.228, 1.517, 24.511], [3.979, 2.813, 24.135], [5.73, 1.514, 24.501], [0.337, 2.454, 19.991], [3.497, 0.997, 17.133], [7.444, 9.878, 18.898], [2.23, 9.209, 24.548], [2.229, 3.962, 24.554], [6.545, 7.471, 16.51], [9.913, 9.103, 17.695], [9.226, 3.958, 24.553], [0.482, 9.536, 22.731], [3.972, 1.564, 22.548], [3.248, 5.7, 16.721], [2.228, 6.767, 24.494], [2.162, 1.32, 15.6], [7.478, 1.56, 22.546], [7.162, 0.661, 16.182], [2.114, 2.546, 17.863], [5.782, 0.226, 20.908], [2.527, 3.739, 14.078], [2.156, 4.551, 17.986], [10.164, 3.029, 14.524], [3.968, 6.812, 22.53], [6.69, 2.821, 16.545], [0.481, 8.059, 24.116], [5.732, 9.205, 24.543], [2.23, 0.155, 23.029], [7.48, 9.532, 22.725], [4.286, 7.545, 18.697], [5.758, 8.182, 20.603], [3.978, 9.536, 22.731], [4.001, 2.731, 20.442], [0.479, 2.812, 24.136], [1.06, 9.287, 19.287], [9.231, 6.762, 24.483], [8.624, 0.404, 17.516], [9.23, 5.393, 23.015], [2.229, 5.399, 23.02], [4.156, 6.433, 20.355], [0.792, 0.529, 19.933], [5.733, 3.959, 24.554], [10.084, 8.092, 20.201], [2.816, 9.076, 20.28], [5.728, 6.765, 24.482], [0.481, 1.564, 22.548], [7.479, 2.81, 24.132], [8.91, 2.822, 20.48], [10.034, 1.859, 18.009], [9.228, 9.203, 24.541], [4.406, 0.495, 15.137], [4.612, 9.608, 19.565], [9.231, 0.149, 23.024], [2.098, 2.871, 20.837], [7.478, 6.806, 22.527], [0.443, 6.219, 20.336], [2.865, 7.677, 17.006], [1.505, 6.939, 18.651], [0.962, 4.329, 16.265], [2.824, 5.84, 12.331], [4.4, 2.686, 14.347], [2.184, 9.753, 17.604], [0.86, 9.978, 14.078], [5.888, 9.375, 15.707], [4.758, 2.626, 16.622], [7.481, 4.554, 19.934], [7.15, 4.763, 17.344], [7.851, 8.391, 20.438], [9.825, 0.705, 15.794], [7.56, 6.71, 18.948], [0.3, 3.737, 11.888], [2.992, 9.897, 13.819], [9.186, 8.783, 15.24], [9.033, 6.649, 16.792], [7.14, 3.777, 12.275], [0.768, 4.534, 13.884], [3.781, 8.457, 15.188], [9.134, 5.572, 20.918], [3.963, 1.152, 19.214], [7.464, 1.999, 18.325]]}, "structure_after_r2SCAN": {"cell_angstrom": [10.5, 10.5, 30.0], "elements": "O O Si Si Si Si O Si O O O Si O O O O O O O O Si Si Si Si O O O O O O O Si O O O O O O Si O Si O O O Si Si Si Si O O Si Si Si O O O Si O O O O O O Si Si Si O O O O O O Hf O O O Hf O Hf O O Hf Hf O Hf O O O O Hf O Hf Hf O O O O O O O O O O O O O O O O Hf O O Hf Hf O Hf O O O O Hf Hf Hf O Hf Hf Hf Hf O O O O O O Hf O O O O Hf Hf O O Hf Pa O O O Lu O O Lu O Lu O Pa O O O Pa O O Lu Pa O O O O", "tags": "010000111110011101010010010000100010011011011011111011111011000100110000112111222221222122211122112221212111111212222112121212211211222112112121111111111111111111111111", "positions_angstrom": [[1.488, 1.186, 7.245], [3.479, 1.487, 9.96], [5.208, 3.607, 6.589], [2.001, 6.512, 8.81], [0.108, 1.765, 7.94], [2.524, 10.424, 7.019], [9.012, 1.942, 11.61], [8.357, 0.462, 11.856], [2.938, 3.554, 11.22], [3.706, 1.361, 12.586], [3.346, 4.313, 19.078], [10.142, 4.735, 8.24], [2.964, 9.984, 8.538], [8.954, 7.318, 10.163], [4.604, 9.759, 10.677], [6.567, 2.961, 14.413], [0.076, 7.246, 5.446], [4.441, 9.759, 17.361], [6.92, 10.474, 6.458], [6.747, 0.556, 11.639], [5.449, 0.636, 6.792], [6.545, 5.991, 6.731], [3.891, 4.789, 11.632], [3.738, 6.014, 6.454], [5.057, 3.62, 8.206], [6.599, 3.896, 10.31], [7.717, 6.801, 5.975], [5.443, 2.107, 6.112], [2.614, 6.814, 5.622], [1.752, 9.341, 6.088], [2.301, 7.25, 10.164], [5.653, 4.68, 9.269], [9.348, 0.839, 7.431], [1.266, 7.563, 7.814], [6.852, 8.555, 10.998], [9.539, 5.99, 7.419], [3.376, 6.123, 8.039], [2.237, 8.373, 12.428], [9.394, 5.919, 10.916], [9.103, 8.836, 6.561], [5.854, 9.632, 11.717], [0.131, 1.922, 9.545], [10.342, 3.314, 7.459], [8.572, 0.034, 13.367], [7.082, 6.228, 17.063], [9.23, 7.217, 6.375], [2.865, 1.97, 11.345], [9.626, 9.897, 14.373], [4.537, 5.388, 10.276], [9.346, 4.794, 9.696], [0.059, 2.3, 11.117], [4.172, 0.146, 9.417], [1.869, 7.028, 11.679], [8.538, 5.346, 12.161], [0.526, 7.195, 15.608], [0.332, 6.424, 11.713], [9.552, 7.657, 16.109], [7.96, 9.428, 8.655], [1.343, 1.419, 11.678], [9.085, 9.901, 10.882], [6.523, 4.466, 6.163], [3.907, 4.44, 6.026], [3.986, 0.092, 6.272], [8.204, 8.748, 10.115], [1.427, 7.761, 6.197], [8.323, 10.082, 7.229], [5.006, 4.274, 12.684], [5.344, 9.299, 13.187], [5.176, 6.732, 6.264], [1.083, 5.178, 8.85], [6.45, 5.825, 8.382], [5.37, 0.556, 8.411], [6.952, 1.173, 20.117], [1.836, 5.619, 20.684], [7.03, 4.004, 22.444], [5.606, 2.7, 20.248], [0.321, 2.157, 15.906], [5.348, 5.248, 20.644], [7.031, 7.785, 23.823], [0.035, 6.538, 22.242], [3.53, 4.01, 22.454], [5.281, 5.121, 22.728], [3.529, 7.788, 23.829], [8.333, 10.188, 20.697], [5.281, -0.123, 22.736], [0.031, 4.009, 22.454], [8.78, 1.239, 24.216], [0.098, 4.338, 18.846], [1.78, 1.244, 24.224], [3.53, 2.54, 23.847], [5.281, 1.241, 24.214], [-0.222, 2.36, 19.42], [3.34, 0.951, 16.863], [7.215, 9.534, 18.555], [1.781, 8.936, 24.26], [1.78, 3.689, 24.267], [6.123, 7.246, 16.274], [9.57, 8.771, 17.312], [8.777, 3.684, 24.265], [0.033, 9.263, 22.444], [3.523, 1.291, 22.261], [2.908, 5.646, 16.523], [1.779, 6.494, 24.207], [1.909, 0.927, 15.365], [7.029, 1.286, 22.258], [7.035, 0.472, 15.992], [1.788, 2.448, 17.422], [5.39, -0.092, 20.588], [2.412, 3.593, 14.018], [1.77, 4.445, 17.683], [10.097, 2.853, 14.124], [3.518, 6.539, 22.243], [6.604, 2.606, 16.396], [0.032, 7.786, 23.828], [5.283, 8.932, 24.255], [1.781, -0.118, 22.741], [7.031, 9.259, 22.437], [3.515, 7.53, 18.632], [5.167, 7.955, 20.303], [3.529, 9.263, 22.444], [3.522, 2.576, 20.247], [0.03, 2.539, 23.848], [0.465, 9.138, 19.013], [8.782, 6.489, 24.196], [8.505, 0.233, 17.363], [8.78, 5.12, 22.728], [1.78, 5.126, 22.732], [3.736, 6.206, 20.128], [-0.426, 0.391, 18.869], [5.284, 3.686, 24.266], [9.593, 7.901, 19.938], [2.043, 9.497, 20.229], [5.279, 6.492, 24.194], [0.032, 1.291, 22.261], [7.03, 2.537, 23.844], [8.495, 2.627, 20.206], [9.426, 2.231, 17.326], [8.779, 8.93, 24.254], [4.29, 0.518, 14.981], [3.943, 9.493, 19.38], [8.782, -0.124, 22.737], [1.544, 2.457, 20.338], [7.029, 6.533, 22.24], [-0.026, 6.061, 20.048], [2.434, 7.604, 16.73], [0.996, 6.837, 18.353], [0.649, 4.26, 15.909], [2.787, 5.823, 12.328], [4.394, 2.688, 14.19], [1.836, 9.506, 17.502], [0.587, 9.78, 13.754], [5.655, 9.283, 15.501], [4.638, 2.54, 16.448], [7.046, 4.342, 19.651], [6.833, 4.558, 17.197], [7.295, 8.24, 20.162], [9.735, 0.373, 15.656], [7.141, 6.543, 18.691], [0.329, 3.768, 11.713], [2.729, 10.018, 13.683], [8.903, 8.512, 14.853], [8.617, 6.383, 16.457], [7.148, 3.762, 12.284], [0.69, 4.511, 13.733], [3.418, 8.561, 15.016], [8.714, 5.314, 20.625], [3.583, 1.077, 18.95], [7.091, 1.706, 18.181]]}, "run_times": ["melt and quench of 2 cells with the learned potential PET-MAD, 64 runs (168 atoms): 2,762 to 5,632 s each on 4 vCPUs (AMD EPYC, Intel Xeon).", "r²SCAN relaxation, 128 runs (168 atoms): 359 to 2,607 s each on 16 vCPUs (AMD EPYC, Intel Xeon).", "HSE06 single point, 4 runs (168 atoms): 468 to 1,078 s each on 16 vCPUs (AMD EPYC, Intel Xeon)."]}